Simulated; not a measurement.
{"formula": "CrPaF6", "space_group": "I4/mmm", "property": "magnetic ground state among collinear orders", "method": {"name": "r²SCAN+U (U = 1 eV on Cr)", "program": "dft", "known_error": "On oxides and halides with a U in our tests, it told rightly whether a magnet has a net moment or is an antiferromagnet in 158 of 184, missed measured ordered moments by 0.3 μB on average, and gave an order to 10 of 11 that really have none."}, "notes": ["The moments are spins alone, and a site's is that within a sphere whose radius is about 0.4 of its atom's shortest bond.", "The values with spin–orbit coupling rest on a further run, with no atom moved and the spins started along c. All the others leave it out.", "Few compounds of Pa have been made, so a missing competing phase is likelier than usual.", "A partly filled 5f shell has several states in r²SCAN, and a calculation can end in one that is up to 0.1 eV per atom above the lowest, with another gap and another ranking of the magnetic orders.", "The moments on protactinium are the spins alone, without the orbital moment, which opposes the spin and is usually as large or larger. The real moments on protactinium, and their order, may be quite different, or they may vanish.", "r²SCAN puts the filled 5f levels of protactinium too high and the empty ones too low, so the real gap may be much wider than r²SCAN's, as it was by 1.5 to 2 eV in our tests of three dioxides.", "With spin–orbit coupling a gap in r²SCAN+U is usually too narrow, so it needn't be nearer the real one than the gap without."], "caution": "Some of these results are doubtful; see the notes after them.", "values": {"magnetic_order": "ferromagnetic", "kind_of_order_is_decided_in_this_method": false, "net_moment_μB_per_formula_unit": 5.0, "magnetisation_T": 0.37, "site_moments_μB": {"Cr": 3.12, "Pa": 0.83}, "with_spin_orbit": {"sizes_of_spin_moments_μB": {"Cr": 3.13, "Pa": 0.78}, "net_spin_moment_μB_per_formula_unit": 4.94}, "without_it_on_the_same_k_points": {"sizes_of_spin_moments_μB": {"Cr": 3.12, "Pa": 0.83}, "net_spin_moment_μB_per_formula_unit": 5.0}, "list_of_orders": [{"order": "spins opposed in all of the Cr–Pa pairs at 4.21 Å and none at 4.34 Å", "energy_meV_per_magnetic_atom": -0.4}, {"order": "spins opposed in half of the Cr–Pa pairs at 4.21 Å and none at 4.34 Å", "energy_meV_per_magnetic_atom": -0.3}, {"order": "parallel spins", "energy_meV_per_magnetic_atom": 0}, {"order": "spins opposed in 3/4 of the Cr–Pa pairs at 4.21 Å and 1/4 at 4.34 Å", "energy_meV_per_magnetic_atom": 4.3}, {"order": "Cr opposed to Pa (spins opposed in all of the Cr–Pa pairs at 4.21 Å and all at 4.34 Å)", "energy_meV_per_magnetic_atom": 17.3}]}, "structure": {"cell": {"a": 6.131, "c": 8.424}, "sites": [["Cr", "2a", 0, 0, 0], ["Pa", "2b", 0, 0, 0.5], ["F", "4e", 0, 0, 0.234], ["F", "8h", 0.2478, 0.2478, 0]], "relaxed_in": "r²SCAN+U (U = 1 eV on Cr)", "starting_structure": "a calculated one from the Alexandria database"}, "ground_state": {"method": "r²SCAN+U", "program": "dft", "energy_above_hull_meV_per_atom": 65}, "notes_on_the_results": {"notes": ["By their coarse meshes of k-points, the list's energies can be several meV off.", "The lowest calculated mixture of competing phases rests on the fitted energy of Cr, with which that metal's compounds are usually off by 0.1 eV for each of its atoms, and seldom by over 0.3. Alloys and other metal-rich compounds of Cr are left out in r²SCAN+U, and one of them might lower the mixture.", "The magnetic order is undecided, since the lowest states are too close to rank with confidence. One of them has opposed spins and no net moment, and the values are for another. The pairs that F bridges at over 140° are Cr–F–Pa at 4.21 Å (180°) and 4.34 Å (180°).", "No state is clearly lower than this one, of those found from 11 collinear starts. The list's distances and energies, per Cr or Pa atom, are from rougher runs with fewer k-points, on the structure relaxed from parallel spins. With the full k-points, and relaxed only where that promised a gain, the best other state lies 0.1 meV per Cr or Pa atom lower. That is so slight that parallel spins are shown by convention. The gap depends on the order: in r²SCAN+U and on the same k-points, another state, with opposed spins and no net moment, has a gap that is 0.14 eV wider. The list leaves out further states, from +8.4 up.", "The electrons with a U may settle in several states, and this is the lowest that a search found in this cell."]}}